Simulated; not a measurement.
{"material": "amorphous Al₇₀La₃₀ oxide", "family": "amorphous high-κ oxides", "design": {"base": "Al", "second": "La", "second_percent": 30, "third": null, "third_percent": 0, "fourth": null, "fourth_percent": 0, "nitrogen": 0}, "nominal_atomic_percent": {"Al": 28.0, "La": 12.0, "O": 60.0}, "method": "One cell of this glass, which learned potentials quenched from the melt and DFT then relaxed. One cell's values scatter about the glass's. Springs kept the hot anions from pairing. So fast a quench leaves more disorder than a real glass has, and the composition may really crystallise or unmix. VASP then calculated the cells in r²SCAN+rVV10 at one k-point, without spin. A cell counts as relaxed if no force is over 0.15 eV/Å. A learned potential proposes how the ions follow a strain or a field, and directions in which it slides are pinned. That can leave one cell's modulus a fifth too high. The moduli are Voigt's averages, an upper bound. Neighbours are counted within 1.32 times the cation's usual distance to its three nearest anions, and their means are over the cations. The mean bond length averages each kind of bond's median. The formation energy is from the elements' crystals and molecules, whose runs had their own cutoff and k-meshes, with no correction. The electrons' responses are plain r²SCAN's. The spectrum is of independent electrons on a finer mesh, with the empty bands raised by HSE06's shift. Tauc's line is fitted where α is 30,000 to 200,000 per cm, and no gap is given where it ends well below the cells' lowest transitions. The index is at 633 nm, from ε∞ in a finite field, with that spectrum's dispersion.", "check_against_measurements": {"summary": "Against measurements on dense films and bulk glasses of oxides and oxynitrides, this method's mean error, and its root-mean-square error in a change, were: density 1% low and 5% (45 cases); Young's modulus 18% low and 21% (29 cases); index 1% high and 3% (34 cases); dielectric constant κ 3% low and 37% (76 cases); Tauc gap 13% low and 23% (31 cases, and 1 with no value). Over amorphous materials of all sorts, they were 1% high and 2% for 50 bond lengths, and 1% high and 13% for 53 coordination numbers. No formation energy or thermal conductivity was compared.", "properties": {"density": {"bar": "met", "least_change_taken_as_resolved": "12%"}, "Young's modulus": {"bar": "missed, with an error in a change of 21% (23% among films), against a bar of 11% and 64% for predicting no change", "least_change_taken_as_resolved": "26%"}, "refractive index": {"bar": "missed, with an error in a change of 4.1% among films, against a bar of 3.5% and 19% for predicting no change", "least_change_taken_as_resolved": "7%"}, "dielectric constant κ": {"bar": "missed, with an error in a change of 37% (45% among films), against a bar of 15% and 90% for predicting no change", "least_change_taken_as_resolved": "57%"}, "Tauc gap": {"bar": "missed, with an error in a change of 23%, against a bar of 9% and 39% for predicting no change", "least_change_taken_as_resolved": "26%"}, "mean bond length": {"bar": "missed, with an error in a change of 2.7% among films, against a bar of 2% and 22% for predicting no change", "least_change_taken_as_resolved": "4%"}, "mean coordination number": {"bar": "missed, with an error in a change of 13% (15% among films), against a bar of 10% and 69% for predicting no change", "least_change_taken_as_resolved": "17%"}}}, "known_limit": "In the comparison with measurements, five of nine films with much La or Zr had a calculated κ of 1.6 to 1.8 times the measured one, though two of LaLuO₃ had a third too little. So a rise in κ that comes from adding either may not be real.", "atoms_in_the_cell": {"Al": 28, "La": 12, "O": 60}, "density_g_per_cm3": 4.423, "youngs_modulus_gpa": 107.29, "mean_coordination": 5.225, "mean_bond_length_angstrom": 2.086, "formation_energy_ev_per_atom": -3.407, "static_dielectric_constant": 15.493, "refractive_index": 1.821, "tauc_gap_ev": 5.869, "bulk_modulus_gpa": 93.599, "shear_modulus_gpa": 40.983, "electronic_dielectric_constant": 3.251, "hse06_gap_between_levels_at_gamma_ev": 5.44, "failures": [], "structure_from_the_learned_potential": {"cubic_cell_side_angstrom": 10.816, "positions_angstrom": {"Al": [[6.404, 2.381, 7.226], [6.541, 6.516, 8.063], [0.366, 9.441, 5.42], [3.803, 5.195, 0.269], [8.672, 10.283, 3.276], [2.125, 9.349, 8.254], [1.256, 4.088, 1.767], [1.088, 6.638, 6.654], [7.622, 7.48, 3.827], [1.878, 1.207, 6.787], [1.908, 7.428, 3.1], [6.52, 6.186, 10.665], [2.618, 2.714, 10.271], [8.796, 4.136, 8.246], [4.134, 7.835, 9.594], [8.225, 2.188, 2.603], [2.2, 4.554, 4.579], [8.741, 7.609, 1.188], [4.201, 0.714, 8.624], [5.15, 7.475, 1.867], [10.749, 9.325, 1.984], [3.38, 9.255, 4.053], [8.632, 6.658, 6.468], [5.735, 1.22, 2.502], [9.298, 4.144, 0.414], [0.63, 3.939, 7.695], [4.359, 2.584, 5.066], [4.078, 7.58, 6.434]], "La": [[0.977, 6.548, 10.393], [1.086, 1.137, 3.254], [9.702, 8.925, 8.429], [9.472, 1.515, 6.08], [3.883, 4.575, 7.656], [6.495, 9.78, 6.354], [6.211, 4.654, 3.784], [10.518, 1.18, 10.074], [9.982, 5.144, 4.053], [3.014, 10.176, 0.781], [6.75, 9.892, 10.699], [6.327, 2.974, 10.487]], "O": [[7.68, 9.166, 4.27], [5.023, 1.372, 4.062], [3.861, 4.105, 4.249], [4.499, 8.91, 5.333], [3.01, 10.642, 3.082], [6.416, 2.841, 2.124], [0.62, 10.748, 1.247], [3.066, 1.069, 9.939], [6.027, 7.01, 3.327], [1.22, 3.479, 3.441], [2.937, 0.031, 7.568], [10.268, 6.838, 5.892], [6.032, 7.532, 9.422], [5.181, 0.576, 0.967], [5.961, 5.081, 9.23], [2.043, 3.671, 8.909], [9.005, 9.354, 1.64], [3.799, 8.422, 7.935], [10.421, 9.648, 3.702], [9.642, 7.48, 10.525], [4.08, 3.528, 10.763], [9.443, 1.164, 3.614], [7.658, 7.957, 7.21], [5.19, 5.835, 1.086], [5.352, 6.414, 6.796], [2.357, 5.318, 1.202], [1.03, 0.35, 5.493], [5.003, 2.258, 8.313], [0.659, 10.249, 8.957], [3.605, 7.931, 2.793], [2.803, 6.445, 6.194], [7.007, 7.614, 0.933], [1.465, 2.625, 0.797], [7.78, 4.998, 0.293], [3.038, 2.316, 6.123], [1.461, 5.929, 3.761], [8.922, 2.498, 0.971], [1.089, 8.497, 7.01], [0.976, 7.97, 1.723], [8.335, 3.569, 3.75], [5.674, 3.417, 6.002], [4.635, 8.504, 0.453], [3.475, 6.162, 9.669], [7.846, 6.153, 5.009], [9.765, 3.872, 6.829], [2.398, 8.56, 9.886], [9.928, 3.88, 9.582], [10.529, 4.856, 1.428], [0.65, 5.839, 8.176], [7.191, 1.083, 6.376], [8.7, 10.658, 9.563], [8.923, 6.89, 2.77], [1.363, 4.474, 6.112], [7.63, 2.863, 8.377], [8.146, 5.707, 7.885], [7.368, 0.507, 2.538], [9.647, 9.984, 6.326], [0.543, 2.023, 7.624], [5.574, 10.472, 8.785], [1.773, 8.602, 4.467]]}}, "structure_relaxed_by_dft": {"cubic_cell_side_angstrom": 10.829, "positions_angstrom": {"Al": [[6.407, 2.385, 7.24], [6.554, 6.512, 8.075], [0.368, 9.455, 5.418], [3.81, 5.202, 0.27], [8.681, 10.294, 3.288], [2.139, 9.358, 8.25], [1.257, 4.096, 1.781], [1.09, 6.62, 6.657], [7.624, 7.492, 3.828], [1.881, 1.21, 6.791], [1.916, 7.441, 3.104], [6.534, 6.191, 10.679], [2.615, 2.718, 10.293], [8.806, 4.136, 8.258], [4.151, 7.857, 9.601], [8.234, 2.193, 2.608], [2.198, 4.566, 4.599], [8.756, 7.622, 1.181], [4.197, 0.717, 8.647], [5.154, 7.478, 1.872], [10.76, 9.337, 1.985], [3.381, 9.278, 4.057], [8.64, 6.657, 6.473], [5.745, 1.225, 2.5], [9.313, 4.14, 0.415], [0.627, 3.941, 7.709], [4.358, 2.596, 5.076], [4.083, 7.586, 6.435]], "La": [[0.989, 6.547, 10.4], [1.081, 1.142, 3.246], [9.74, 8.919, 8.424], [9.484, 1.508, 6.088], [3.89, 4.593, 7.683], [6.491, 9.78, 6.383], [6.213, 4.657, 3.802], [10.529, 1.166, 10.08], [9.989, 5.17, 4.044], [3.016, 10.188, 0.784], [6.768, 9.899, 10.727], [6.335, 2.98, 10.506]], "O": [[7.676, 9.177, 4.27], [5.034, 1.399, 4.061], [3.859, 4.116, 4.257], [4.504, 8.92, 5.333], [3.012, 10.665, 3.081], [6.441, 2.844, 2.127], [0.621, 10.765, 1.25], [3.05, 1.07, 9.954], [6.032, 7.011, 3.329], [1.208, 3.487, 3.458], [2.944, 0.035, 7.574], [10.28, 6.844, 5.905], [6.045, 7.534, 9.435], [5.206, 0.584, 0.954], [5.972, 5.083, 9.243], [2.038, 3.68, 8.933], [9.012, 9.367, 1.642], [3.81, 8.432, 7.933], [10.428, 9.658, 3.705], [9.666, 7.491, 10.532], [4.086, 3.532, 10.769], [9.445, 1.166, 3.628], [7.674, 7.959, 7.224], [5.198, 5.847, 1.081], [5.358, 6.425, 6.808], [2.358, 5.317, 1.198], [1.031, 0.353, 5.496], [5.0, 2.257, 8.319], [0.672, 10.259, 8.96], [3.611, 7.955, 2.79], [2.811, 6.448, 6.2], [7.019, 7.625, 0.935], [1.466, 2.632, 0.81], [7.797, 5.002, 0.29], [3.028, 2.334, 6.125], [1.473, 5.938, 3.762], [8.928, 2.493, 0.966], [1.095, 8.499, 7.014], [0.984, 7.987, 1.726], [8.358, 3.578, 3.749], [5.672, 3.424, 6.018], [4.643, 8.512, 0.456], [3.49, 6.18, 9.687], [7.856, 6.164, 5.007], [9.775, 3.859, 6.84], [2.416, 8.579, 9.888], [9.941, 3.879, 9.594], [10.54, 4.857, 1.433], [0.645, 5.849, 8.196], [7.188, 1.076, 6.396], [8.71, 10.647, 9.557], [8.928, 6.908, 2.766], [1.344, 4.509, 6.128], [7.634, 2.866, 8.396], [8.154, 5.703, 7.883], [7.378, 0.507, 2.539], [9.663, 9.994, 6.322], [0.549, 2.027, 7.633], [5.559, 10.476, 8.832], [1.775, 8.622, 4.466]]}}, "run_times": ["melt and quench on the learned potential PET-MAD-S 1.6 (with VASP's single points, to correct its pressure), 6 runs (100 atoms): 3,634 to 8,168 s each on 4 vCPUs (AMD EPYC, Intel Xeon).", "r²SCAN+rVV10 relaxation in VASP, 6 runs (100 atoms): 486 to 1,492 s each on 16 vCPUs (AMD EPYC).", "r²SCAN response to a field in VASP, 4 runs (100 atoms): 1,799 to 2,536 s each on 16 vCPUs (AMD EPYC).", "r²SCAN+rVV10 force constants in VASP, 4 runs (100 atoms): 505 to 909 s each on 16 vCPUs (AMD EPYC).", "r²SCAN+rVV10 elastic constants in VASP, 5 runs (100 atoms): 1,264 to 2,963 s each on 16 vCPUs (AMD EPYC, Intel Xeon).", "HSE06 levels in VASP, 4 runs (100 atoms): 144 to 314 s each on 16 vCPUs (AMD EPYC, Intel Xeon).", "r²SCAN optical spectrum in VASP, 4 runs (100 atoms): 649 to 874 s each on 16 vCPUs (AMD EPYC, Intel Xeon).", "r²SCAN+rVV10 elastic constants in VASP, with no result: 1,528 s on 16 vCPUs (AMD EPYC)."]}